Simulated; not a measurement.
{"property": "core-level binding energies and their shifts (XPS)", "surface": "β-Si₃N₄(0001) with 6.0 NH₂ and 6.0 NH per nm²", "species": "SiH2(NEt2)2 (bis(diethylamino)silane), adsorbed whole. No atom of it is within bonding distance of the surface. It accepts 1 hydrogen bond.", "structure_from": "r²SCAN+rVV10 in our DFT code relaxed it, after a search with a learned potential. It's the lowest structure found in which the adsorbate stays whole, and its reactions, which may lead lower, weren't searched for. In that functional it lies at -0.74 eV from the clean slab and the free adsorbate.", "series": ["Core levels after adsorption of the disubstituted silanes, SiH2X2, on β-Si₃N₄(0001) with 6.0 NH₂ and 6.0 NH per nm², changing the group X", "Core levels after adsorption of SiH2(NEt2)2 on the metals, nitrides and oxides that meet in selective deposition, changing the surface", "Core levels after adsorption of SiH2(NEt2)2 on β-Si₃N₄(0001), changing how the surface is ended"], "slab": "The slab was cut from the bulk crystal, with five atomic planes. Its lowest layers are held at the bulk's places, and their cut bonds are capped with H. Its top was annealed with the learned potential PET-MAD-S 1.6, and r²SCAN+rVV10 then chose among several forms. Here its cell has 46 Si, 71 N, 67 H and 8 C in all, on 1.50 nm², which makes 0.67 of the added species per nm². The crystal's own narrow channels run straight through the slab, to its held back.", "definition": "A binding energy is the energy that takes one electron out of that atom's core shell, with the other electrons relaxed and the nuclei held, as in the main line of an X-ray photoelectron spectrum (XPS). It counts from the clean face's vacuum level, with the substrate's own lines held where they are on the clean face, as spectra are aligned in practice. A measured spectrum counts from the sample's Fermi level, and so lies several eV lower, so it's the distances between the lines here, the substrate's included, that compare with one. A shift is this line less the other, so that a positive one is a higher binding energy. Its initial-state part is the change in the depth of the shell's Kohn–Sham level without a hole, and its final-state part is the rest, which is negative where the hole is better screened. Satellites, multiplets and vibrations are left out.", "method": "Plane-wave PAW DFT in VASP 6.6.1, in r²SCAN, HSE06 and PBEsol, all on that one structure, with a cutoff of 450 eV, real-space projectors, Gaussian smearing of 0.05 eV, the Γ point, and the Coulomb kernel cut off across the vacuum. The PAW files are Si_GW, N_GW, H and C. Each energy is the difference of two self-consistent total energies, with and without the hole (ΔSCF). The hole is spherical and has no spin, and the rest of the core is frozen. The runs have no spin. The electron leaves the slab. Our own classical correction turns the thin slab, with a hole in every cell, into a thick solid with one hole. It treats the hole as a charge in a layered dielectric (after Komsa and Pasquarello, Phys. Rev. Lett. 110, 095505, 2013), whose permittivity is the slab's own answer to a field in r²SCAN. With a hole the bands' fillings are held, with few or no empty bands, so VASP's warnings of too few bands and of their order are expected. The energy is minimised until a step gains under 3 meV, or for at most 16 steps (twice, if those still gain over 30), in PBEsol from the ground state's orbitals, and then in each other functional from the last one's. That aims at the state which grows out of the ground state, though where the hole pulls an empty level down, electrons can drift into it. Charges are Bader's, from critic2, and count the hole's own. They're only a rough guide to a shift, since a hole makes its atom's basin swell, and the border between two atoms of one element moves easily. So a species' gain of Bader electrons overstates what the hole draws from the slab, most of all where its atom is bonded to the surface. A bond here is a distance within about 0.4 Å of the sum of two covalent radii.", "scale": "The calculation gives only differences, so each functional is made to match one measured line of each element, which no shift depends on: Si 2p3/2 at 107.1 eV in SiH4 gas (our estimate from the 107.3 eV that Ozaki et al., 2016 give for Si 2p, which we take for the doublet's centre); N 1s at 405.52 eV in NH3 gas (as given by Jana and Herbert, 2023); C 1s at 290.84 eV in CH4 gas (as given by Wang and Chong, 2025).", "known_errors": "Our lab check was on OH, water and small molecules on oxides, half of them on TiO₂. r²SCAN missed 14 measured shifts between two lines of one element in one sample by 0.30 eV on average, or 11% of their mean size (HSE06 by 0.31 eV and PBEsol by 0.29 eV), and by 1.1 at most, and had the right sign in 14 of the 14 of 0.2 eV or more. It missed 4 distances between lines of unlike elements by 0.34 eV on average, or 0.16% (HSE06 by 0.26 eV and PBEsol by 0.53 eV), and by 0.5 at most. That met our own marks. It had no case like this one, with such a species on this sort of substrate, so these values' errors may be larger. On the molecules by which we chose the PAW files, r²SCAN's shifts differed on average from those of all-electron PySCF, whose whole core relaxes, by 0.18 eV for Si (7%; 6 molecules; 0.11 eV in the final-state part alone), 0.04 eV for N (1%; 8 molecules; 0.02 eV in the final-state part alone) and 0.05 eV for C (1%; 10 molecules; 0.03 eV in the final-state part alone). In tests on a few insulators and semiconductors, a line moved by 0.03 eV on average and 0.16 at most with the holes twice as far apart, at the same coverage (21 holes, in PBEsol); by 0.03 eV on average and 0.10 at most with a thicker slab (9 holes, in PBEsol); by 0.01 eV on average and 0.08 at most with a finer k-mesh (15 holes, in PBEsol); by 0.03 eV on average and 0.13 at most with a cutoff of 600 eV and exact projectors (9 holes, in r²SCAN). Between our thin slabs of one compound, the distance of the substrate's own lines from each other varies by up to about 0.4 eV (0.7 in SrTiO₃). No shift of a surface species from a free molecule was checked against measurements, and such a one also has the error of the face's vacuum level. The lines are for this coverage, and include the field of the species in the other cells. In three PBEsol tests outside metals, a quarter of the coverage moved a line by 0.14 to 0.37 eV, or 14 to 27% of the species' change to the vacuum level. A line also depends on its structure: bonds 0.02 Å shorter moved one molecule's Hf 4f by 0.22 eV.", "substrate": {"about": "Its own lines are of a hole on one atom near the clean slab's middle, which is only 4 Å under its outermost atoms, moved by their initial-state shifts to the mean of that element's atoms there.", "binding_energy_eV": {"Si 2p3/2": {"r²SCAN": 104.67, "HSE06": 104.68, "PBEsol": 104.55}, "N 1s": {"r²SCAN": 400.42, "HSE06": 400.44, "PBEsol": 400.55}}, "standard_deviation_of_those_atoms'_levels_in_r²SCAN_eV": {"Si": 0.05, "N": 0.1}, "electronic_permittivity_in_the_slab's_middle_in_r²SCAN": 4.1, "change_of_the_vacuum_level_from_the_clean_face's_in_r²SCAN_eV": 0.03}, "lines": [{"line": "Si 2p3/2", "atom": "Si1", "which_is": "Si in SiH2(NEt2)2 (which has no bond to the surface), bonded to 2 H and 2 N", "atoms_like_it_with_itself": 1, "bond_lengths_ang": {"H": [1.49, 1.5], "N": [1.71, 1.72]}, "height_over_the_clean_face's_outermost_heavy_atom_ang": 3.6, "binding_energy_eV": {"r²SCAN": 105.43, "HSE06": 105.47, "PBEsol": 105.34}, "shifts": [{"from": "the substrate's own line", "eV": {"r²SCAN": 0.76, "HSE06": 0.79, "PBEsol": 0.79}, "initial-state_part_in_r²SCAN_eV": 0.19, "final-state_part_in_r²SCAN_eV": 0.57}, {"from": "free SiH2(NEt2)2's Si bonded to 2 H and 2 N", "eV": {"r²SCAN": -0.69, "HSE06": -0.69, "PBEsol": -0.72}, "initial-state_part_in_r²SCAN_eV": 0.07, "final-state_part_in_r²SCAN_eV": -0.76}], "in_r²SCAN": {"bader_charge_without_and_with_the_hole_e": [2.86, 2.44], "species'_gain_of_bader_electrons_with_the_hole": 0.06, "correction_for_the_hole's_images_already_included_eV": 2.64}}, {"line": "N 1s", "atom": "N2", "which_is": "N in SiH2(NEt2)2 (which has no bond to the surface), bonded to 2 C and Si", "atoms_like_it_with_itself": 2, "bond_lengths_ang": {"C": [1.46, 1.46], "Si": [1.72]}, "hydrogen_bonds": ["accepted from N, 2.35 Å from the H"], "height_over_the_clean_face's_outermost_heavy_atom_ang": 3.1, "binding_energy_eV": {"r²SCAN": 402.72, "HSE06": 402.74, "PBEsol": 402.85}, "shifts": [{"from": "the substrate's own line", "eV": {"r²SCAN": 2.3, "HSE06": 2.31, "PBEsol": 2.3}, "initial-state_part_in_r²SCAN_eV": 1.62, "final-state_part_in_r²SCAN_eV": 0.68}, {"from": "free SiH2(NEt2)2's N bonded to 2 C and Si", "eV": {"r²SCAN": -0.82, "HSE06": -0.83, "PBEsol": -0.86}, "initial-state_part_in_r²SCAN_eV": 0.0, "final-state_part_in_r²SCAN_eV": -0.82}], "in_r²SCAN": {"bader_charge_without_and_with_the_hole_e": [-1.56, -1.34], "species'_gain_of_bader_electrons_with_the_hole": 0.06, "range_of_the_like_atoms'_initial-state_shifts_from_this_one_eV": [0.0, 0.06], "correction_for_the_hole's_images_already_included_eV": 2.59}}, {"line": "C 1s", "atom": "C3", "which_is": "C in SiH2(NEt2)2 (which has no bond to the surface), bonded to 2 H, N and C", "atoms_like_it_with_itself": 4, "bond_lengths_ang": {"H": [1.09, 1.1], "N": [1.46], "C": [1.52]}, "height_over_the_clean_face's_outermost_heavy_atom_ang": 2.6, "binding_energy_eV": {"r²SCAN": 290.04, "HSE06": 290.07, "PBEsol": 290.01}, "shifts": [{"from": "free SiH2(NEt2)2's C bonded to 2 H, N and C", "eV": {"r²SCAN": -1.12, "HSE06": -1.13, "PBEsol": -1.17}, "initial-state_part_in_r²SCAN_eV": -0.14, "final-state_part_in_r²SCAN_eV": -0.98}], "in_r²SCAN": {"bader_charge_without_and_with_the_hole_e": [0.41, -0.74], "species'_gain_of_bader_electrons_with_the_hole": 0.06, "range_of_the_like_atoms'_initial-state_shifts_from_this_one_eV": [-0.06, 0.12], "correction_for_the_hole's_images_already_included_eV": 2.55}}, {"line": "C 1s", "atom": "C4", "which_is": "C in SiH2(NEt2)2 (which has no bond to the surface), bonded to 3 H and C", "atoms_like_it_with_itself": 4, "bond_lengths_ang": {"H": [1.09, 1.09, 1.09], "C": [1.52]}, "height_over_the_clean_face's_outermost_heavy_atom_ang": 2.8, "binding_energy_eV": {"r²SCAN": 289.26, "HSE06": 289.27, "PBEsol": 289.24}, "shifts": [{"from": "free SiH2(NEt2)2's C bonded to 3 H and C", "eV": {"r²SCAN": -0.94, "HSE06": -0.94, "PBEsol": -0.99}, "initial-state_part_in_r²SCAN_eV": -0.08, "final-state_part_in_r²SCAN_eV": -0.86}], "in_r²SCAN": {"bader_charge_without_and_with_the_hole_e": [0.01, -1.08], "species'_gain_of_bader_electrons_with_the_hole": 0.05, "range_of_the_like_atoms'_initial-state_shifts_from_this_one_eV": [-0.19, 0.11], "correction_for_the_hole's_images_already_included_eV": 2.55}}], "agreement_of_the_functionals": {"shifts_whose_sign_they_agree_on": 6, "shifts_whose_sign_they_disagree_on": 0, "their_mean_span": "0.04 eV, or 3% of the shifts' mean size"}, "clean_face's_top_atoms'_binding_energies_in_r²SCAN_eV": ["N bonded to 2 H and Si, 0.0 Å deep: 402.16", "Si bonded to 4 N, 1.4 Å deep: 104.83", "N bonded to H and 2 Si, 1.5 Å deep: 400.95", "N bonded to 3 Si, 1.2 Å deep: 400.59", "Si bonded to 4 N, 2.9 Å deep: 104.71", "N bonded to 3 Si, 2.9 Å deep: 400.64"], "structure": {"about": "In Å, with z along the outward normal. The atoms with lines are numbered, and the rest of the species and the slab's nearest atoms follow.", "cell_ang": [[13.158, 0.0, 0.0], [-6.579, 11.395, 0.0], [0.0, 0.0, 25.0]], "atoms": ["Si1 0.00 0.00 0.00", "N2 0.87 -1.39 -0.52", "C3 -2.50 -0.52 -1.04", "C4 0.13 -3.75 -0.80", "H 0.40 0.52 1.34", "H 0.33 1.01 -1.05", "C 0.65 -2.67 0.15", "C 2.16 -1.27 -1.19", "C 3.32 -0.93 -0.27", "H -0.83 -3.46 -1.22", "H 0.82 -3.91 -1.63", "H 0.01 -4.70 -0.27", "H -0.08 -2.53 0.95", "H 1.57 -3.02 0.63", "H 2.37 -2.20 -1.74", "H 2.08 -0.50 -1.96", "H 3.45 -1.69 0.52", "H 3.16 0.03 0.22", "H 4.26 -0.87 -0.83", "C -3.08 -1.60 1.72", "C -2.38 -0.28 1.42", "N -1.68 -0.26 0.14", "C -3.68 0.42 -1.19", "H -2.37 -2.43 1.71", "H -3.86 -1.82 1.00", "H -3.54 -1.56 2.71", "H -3.13 0.53 1.45", "H -1.66 -0.06 2.20", "H -1.85 -0.42 -1.92", "H -2.85 -1.56 -1.05", "H -4.44 0.25 -0.41", "H -3.36 1.46 -1.12", "H -4.16 0.28 -2.16", "H 1.82 1.52 -2.77", "H 0.09 -1.41 -2.73", "H -1.32 1.72 -2.75", "H -0.21 -2.83 -3.56", "H -3.24 -1.90 -3.49", "H 5.23 -2.13 -2.75", "H 4.06 -1.17 -3.47", "H -2.49 -0.10 -4.42", "H 2.14 -1.39 -4.42", "H -4.64 -2.43 -2.75", "H -2.51 2.64 -3.48", "N -4.23 -2.09 -3.61", "N 2.33 1.73 -3.61", "H 1.92 -6.23 -2.75", "H -5.64 -0.54 -4.42", "H 0.94 -4.34 -4.42", "N -1.84 1.89 -3.60", "H -1.34 -5.90 -2.75", "N 0.09 -1.87 -3.64", "N 4.73 -1.92 -3.61", "H -6.80 1.01 -3.47", "H 3.30 1.94 -3.43", "H -4.43 2.40 -4.41", "N 2.57 -0.76 -5.09"]}, "run_times": ["the ground state of a slab in VASP, in PBEsol and then r²SCAN and then HSE06, with its answer to a field (192 atoms): 2,298 s on 16 vCPUs (Intel Xeon).", "a core hole of a slab in VASP, in PBEsol and then r²SCAN and then HSE06, 4 runs (192 atoms): 976 to 1,333 s each on 16 vCPUs (AMD EPYC, Intel Xeon)."]}